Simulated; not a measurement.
{"material": "amorphous Si₆₀N₄₀ at 2.742 g/cm³", "family": "covalent amorphous films", "design": {"base": "Si", "second": "N", "second_percent": 40, "third": null, "third_percent": 0, "fourth": null, "fourth_percent": 0, "packing": 100}, "nominal_atomic_percent": {"N": 40.0, "Si": 60.0}, "method": "One cell of this glass, which learned potentials quenched from the melt and DFT then relaxed. One cell's values scatter about the glass's. Springs hindered gas molecules from forming while it was hot, and where there is Si they also hinder any O from bonding to C or H. The density is an input. So fast a quench leaves far more dangling bonds than a real film has, and the composition may really crystallise or unmix. VASP then calculated the cells in r²SCAN+rVV10 at one k-point, without spin. A cell counts as relaxed if no force is over 0.15 eV/Å. A learned potential proposes how the ions follow a strain or a field, and directions in which it slides are pinned. That can leave one cell's modulus a fifth too high. The moduli are Voigt's averages, an upper bound. Neighbours are counted within 0.4 Å of the sum of their covalent radii but not across four-membered rings, and their means are over the atoms other than hydrogen. The mean bond length averages each kind of bond's median, and leaves out bonds to hydrogen. The formation energy is from the elements' crystals and molecules, whose runs had their own cutoff and k-meshes, with no correction. The electrons' responses are plain r²SCAN's. The spectrum is of independent electrons on a finer mesh, with the empty bands raised by HSE06's shift. The index is at 633 nm, from ε∞ in a finite field, with that spectrum's dispersion. A defect's absorption can pull a cell's index below √ε∞.", "check_against_measurements": {"summary": "Against measurements on deposited films, at their measured densities, this method's mean error, and its root-mean-square error in a change, were: Young's modulus 15% high and 31% (9 cases, and 4 with no value); index 31% high and 76% (10 cases, and 7 with no value); dielectric constant κ 4% low and 23% (13 cases, and 1 with no value). Over amorphous materials of all sorts, they were 1% high and 2% for 50 bond lengths, and 1% high and 13% for 53 coordination numbers. The index did no better than predicting no change. No formation energy or thermal conductivity was compared.", "properties": {"Young's modulus": {"bar": "missed, with an error in a change of 31%, against a bar of 22% and 143% for predicting no change", "least_change_taken_as_resolved": "37%"}, "dielectric constant κ": {"bar": "missed, with an error in a change of 23%, against a bar of 15% and 40% for predicting no change", "least_change_taken_as_resolved": "27%"}, "mean bond length": {"bar": "missed, with an error in a change of 2.7% among films, against a bar of 2% and 22% for predicting no change", "least_change_taken_as_resolved": "4%"}, "mean coordination number": {"bar": "missed, with an error in a change of 13% (15% among films), against a bar of 10% and 69% for predicting no change", "least_change_taken_as_resolved": "17%"}}, "failed": {"refractive index": "an error in a change of 76%, against a bar of 3.5% and 18% for predicting no change"}}, "atoms_in_the_cell": {"N": 40, "Si": 60}, "density_g_per_cm3": 2.742, "youngs_modulus_gpa": 194.491, "mean_coordination": 3.58, "mean_bond_length_angstrom": 1.949, "formation_energy_ev_per_atom": -0.636, "pressure_gpa": -0.513, "bulk_modulus_gpa": 129.558, "shear_modulus_gpa": 77.808, "failures": [], "structure_from_the_learned_potential": {"cubic_cell_side_angstrom": 11.079, "positions_angstrom": {"N": [[5.878, 10.845, 1.845], [4.45, 9.697, 4.047], [3.101, 11.068, 1.923], [0.418, 10.325, 1.394], [0.236, 7.953, 2.682], [9.63, 8.663, 10.964], [7.227, 10.044, 4.084], [2.192, 5.268, 6.811], [9.76, 10.926, 7.138], [0.989, 1.626, 2.722], [5.592, 9.837, 9.669], [1.843, 3.552, 4.625], [3.165, 1.075, 4.495], [8.066, 9.448, 8.835], [1.649, 1.381, 11.004], [8.279, 6.584, 9.314], [10.057, 10.192, 4.117], [8.537, 8.784, 6.151], [6.799, 10.949, 6.733], [3.779, 2.863, 6.468], [9.303, 6.08, 6.754], [8.927, 7.605, 3.841], [0.011, 7.909, 5.504], [0.434, 1.367, 5.549], [1.64, 9.869, 4.067], [1.32, 9.836, 7.038], [4.118, 7.573, 10.586], [2.799, 7.909, 5.697], [8.982, 3.845, 5.186], [3.835, 3.792, 9.065], [0.27, 10.441, 9.587], [1.293, 7.983, 11.066], [4.171, 9.77, 6.95], [1.962, 1.594, 8.289], [2.902, 10.353, 9.443], [8.534, 1.192, 5.097], [2.437, 7.775, 8.415], [4.697, 1.093, 8.505], [10.856, 5.529, 4.238], [10.32, 8.257, 8.205]], "Si": [[10.583, 7.173, 3.999], [1.411, 8.915, 5.544], [8.478, 2.564, 6.204], [10.085, 0.404, 5.322], [5.131, 0.153, 7.087], [5.213, 6.649, 7.514], [0.216, 3.089, 2.002], [0.735, 4.432, 7.303], [4.418, 11.073, 9.859], [8.647, 9.177, 4.465], [2.923, 6.797, 7.059], [7.513, 0.126, 1.328], [5.736, 3.396, 3.852], [5.346, 4.616, 8.595], [8.177, 9.085, 0.797], [7.994, 4.244, 3.789], [1.536, 0.589, 1.455], [1.615, 1.869, 4.341], [4.574, 1.69, 5.357], [4.331, 8.738, 5.497], [5.332, 8.127, 9.454], [5.152, 6.604, 0.55], [2.756, 4.602, 10.227], [10.172, 4.935, 5.743], [10.429, 5.503, 0.495], [1.022, 3.093, 10.895], [10.983, 9.85, 8.007], [8.145, 10.028, 7.238], [3.116, 10.67, 3.622], [0.984, 7.005, 1.419], [4.477, 5.427, 4.292], [7.614, 2.406, 0.635], [2.811, 5.887, 2.587], [3.044, 4.235, 5.692], [8.804, 5.251, 8.258], [9.063, 8.145, 9.394], [10.762, 4.476, 9.444], [0.276, 9.66, 3.008], [9.811, 7.704, 6.659], [9.128, 3.827, 1.721], [2.507, 7.18, 10.05], [4.523, 0.613, 1.116], [5.892, 9.623, 3.087], [6.667, 6.222, 9.877], [0.707, 2.124, 7.204], [1.082, 4.62, 3.482], [5.394, 2.804, 1.577], [9.698, 1.57, 8.003], [4.042, 4.647, 1.057], [7.543, 6.559, 3.741], [7.164, 3.421, 7.948], [7.192, 10.42, 9.953], [0.175, 9.355, 11.015], [6.572, 7.711, 1.958], [1.652, 0.453, 9.567], [7.824, 1.687, 9.476], [5.889, 6.992, 5.34], [3.554, 2.357, 8.111], [6.955, 0.435, 5.026], [2.757, 9.444, 7.963]]}}, "structure_relaxed_by_dft": {"cubic_cell_side_angstrom": 11.079, "positions_angstrom": {"N": [[5.866, 10.788, 1.796], [4.461, 9.677, 4.024], [3.095, 11.054, 1.913], [0.426, 10.314, 1.39], [0.237, 7.935, 2.671], [9.616, 8.718, 10.935], [7.252, 10.015, 4.054], [2.183, 5.278, 6.833], [9.767, 10.92, 7.144], [0.991, 1.625, 2.734], [5.578, 9.859, 9.643], [1.854, 3.556, 4.626], [3.174, 1.075, 4.476], [8.058, 9.457, 8.825], [1.637, 1.381, 11.01], [8.25, 6.587, 9.271], [10.077, 10.172, 4.119], [8.55, 8.787, 6.15], [6.808, 10.96, 6.705], [3.763, 2.886, 6.486], [9.319, 6.068, 6.747], [8.936, 7.572, 3.858], [0.02, 7.913, 5.5], [0.456, 1.362, 5.574], [1.649, 9.863, 4.061], [1.322, 9.832, 7.04], [4.153, 7.528, 10.605], [2.811, 7.923, 5.703], [9.002, 3.819, 5.181], [3.853, 3.841, 9.084], [0.283, 10.44, 9.583], [1.267, 7.962, 11.049], [4.178, 9.807, 6.926], [1.98, 1.618, 8.305], [2.904, 10.366, 9.431], [8.583, 1.172, 5.087], [2.465, 7.784, 8.426], [4.709, 1.123, 8.508], [10.875, 5.521, 4.254], [10.316, 8.257, 8.202]], "Si": [[10.596, 7.162, 4.001], [1.416, 8.919, 5.54], [8.472, 2.536, 6.18], [10.113, 0.388, 5.32], [5.132, 0.21, 7.048], [5.218, 6.679, 7.532], [0.231, 3.086, 2.009], [0.724, 4.439, 7.338], [4.406, 0.013, 9.844], [8.658, 9.157, 4.459], [2.936, 6.806, 7.06], [7.478, 0.086, 1.24], [5.694, 3.393, 3.875], [5.381, 4.659, 8.657], [8.214, 9.051, 0.831], [7.987, 4.219, 3.792], [1.533, 0.584, 1.464], [1.633, 1.87, 4.349], [4.57, 1.741, 5.346], [4.347, 8.751, 5.499], [5.386, 8.127, 9.499], [5.134, 6.547, 0.627], [2.747, 4.635, 10.247], [10.186, 4.916, 5.739], [10.202, 5.606, 0.494], [1.024, 3.093, 10.899], [10.988, 9.847, 8.01], [8.138, 10.032, 7.222], [3.128, 10.663, 3.613], [0.911, 6.95, 1.378], [4.452, 5.446, 4.284], [7.599, 2.404, 0.644], [2.794, 5.932, 2.592], [3.041, 4.248, 5.702], [8.805, 5.246, 8.252], [9.049, 8.146, 9.375], [10.746, 4.457, 9.487], [0.287, 9.64, 3.001], [9.817, 7.697, 6.652], [9.14, 3.787, 1.746], [2.521, 7.187, 10.06], [4.515, 0.598, 1.113], [5.908, 9.593, 3.067], [6.698, 6.25, 10.004], [0.723, 2.131, 7.213], [1.09, 4.62, 3.474], [5.353, 2.776, 1.589], [9.706, 1.554, 7.994], [3.978, 4.609, 1.098], [7.544, 6.533, 3.774], [7.153, 3.442, 7.919], [7.174, 10.46, 9.903], [0.178, 9.361, 11.005], [6.565, 7.658, 1.987], [1.654, 0.463, 9.566], [7.797, 1.733, 9.449], [5.871, 6.981, 5.351], [3.571, 2.398, 8.126], [6.98, 0.439, 4.955], [2.779, 9.455, 7.953]]}}, "run_times": ["melt and quenches on learned NEPs in LAMMPS, and an anneal on PET-MAD-S 1.6, 6 runs (100 atoms): 3,651 to 5,618 s each on 4 vCPUs (AMD EPYC).", "r²SCAN+rVV10 relaxation in VASP, 6 runs (100 atoms): 301 to 710 s each on 16 vCPUs (AMD EPYC, Intel Xeon).", "r²SCAN response to a field in VASP, 4 runs (100 atoms): 915 to 2,696 s each on 16 vCPUs (AMD EPYC, Intel Xeon).", "r²SCAN+rVV10 force constants in VASP, 4 runs (100 atoms): 397 to 800 s each on 16 vCPUs (AMD EPYC, Intel Xeon).", "r²SCAN+rVV10 elastic constants in VASP, 6 runs (100 atoms): 560 to 1,632 s each on 16 vCPUs (AMD EPYC, Intel Xeon).", "HSE06 levels in VASP, 4 runs (100 atoms): 105 to 241 s each on 16 vCPUs (AMD EPYC, Intel Xeon).", "r²SCAN optical spectrum in VASP, 4 runs (100 atoms): 375 to 1,120 s each on 16 vCPUs (AMD EPYC, Intel Xeon).", "r²SCAN response to a field in VASP (again, by damped steps, as the Born charges had missed their sum rule) (100 atoms): 8,313 s on 16 vCPUs (AMD EPYC)."]}